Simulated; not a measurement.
{"formula": "LuVO4", "space_group": "I4_1/amd", "property": "point defect", "of": {"defect": "Mg on Lu's site"}, "method": {"name": "r²SCAN supercell at one k-point, searched from several starting structures in PBEsol, relaxed in VASP, given its energies by single points in our DFT code, corrected for its size, and set against HSE06's band edges", "program": "VASP 6.6.1 for the supercells' structures, with our DFT code for their energies, our DFT code for the band edges and the permittivity, and pydefect 0.10.1 for the correction", "known_error": "Twenty-four acceptors' levels were 0.26 eV from measured ones on average, and mostly too deep, and localised holes were up to 0.8 eV too deep; formation energies were 0.5 eV off for Schottky and Frenkel pairs, nearly all in halides, and a like calculation of neutral oxygen vacancies was 0.8 eV off. All those tests but the oxygen vacancies' had VASP's energies for the supercells, and not our DFT code's. The cells weren't relaxed again in our DFT code, which would usually change the energies only slightly. A capture's relaxation and emission peak are more sensitive to that."}, "notes": ["Charges from +1 to −1 were calculated, in a supercell of 72 atoms whose images lie 9.9 Å apart. There, at one mean-value k-point, away from Γ, VASP relaxed seven defect structures with PBEsol, and then, with r²SCAN, the best at each charge that the defect held. A relaxation stops, often at its first step in the second functional, once it is predicted to gain under 4 meV more in the first or 8 meV in the second, and that gain is counted. One that runs out of steps may have up to 50 meV left. The size correction (after Kumagai and Oba) uses a static permittivity of 9.4 to 16.0 by axis.", "Only the nearest neighbours are listed, so longer bonds may be left out. In such a compound of V, HSE06's gap may be too wide as well as too narrow, and the levels' depths err with it. The edges' error also passes into the formation energies of charged states, and of those with a shallow or localised carrier.", "The remaining notes are on the crystal's structure and ground state.", "In our tests on thirteen oxides of pentavalent V, the gap in r²SCAN was from 13% narrower than the measured one to 30% wider, and more often wider."], "caution": "Some of these results are doubtful; see the notes after them.", "structure": {"origin_choice": 2, "cell": {"a": 7.016, "c": 6.215}, "sites": [["Lu", "4a", 0, 0.75, 0.125], ["V", "4b", 0, 0.25, 0.375], ["O", "16h", 0, 0.0631, 0.1996]], "relaxed_in": "r²SCAN", "starting_structure": "a measured one from the Crystallography Open Database"}, "values": {"host_band_gap_eV": 4.48, "stable_charges": null, "transition_levels": [{"charges": "0/-1", "above_valence_band_eV": null, "below_conduction_band_eV": null}], "formation_energy_with_fermi_level_at_valence_band_top_eV": {"+1": null, "0": 2.62, "-1": 3.57}, "formation_energy_with_fermi_level_in_mid_gap_eV": 1.33, "growth_for_these_energies": {"favours_the_defect": "most", "chemical_potentials_from_elements_at_0_K_eV": {"Mg": -5.53, "Lu": -9.17}, "in_equilibrium_with": ["O₂ gas at 1000 K and 1 bar", "solid Mg₂V₂O₇ from the Materials Project"]}, "unpaired_electrons": {"0": 1, "-1": 0}, "capture_of_a_carrier": {"charge_before": 0, "captures": "electron", "zero_phonon_line_eV": 3.53, "relaxation_energy_eV": 0.72, "mean_phonon_energy_meV": 68, "huang_rhys_factor": 10.6, "classical_barrier_to_nonradiative_capture_eV": 2.77, "emission_peak_if_radiative_eV": 2.82, "emission_width_at_300_K_eV": 0.56}}, "ground_state": {"method": "r²SCAN", "program": "our DFT code", "energy_above_hull_meV_per_atom": 0, "magnetic_order": "none"}, "notes_on_the_results": {"notes": ["Aligned by the mean electrostatic potential, HSE06's valence-band top lies 0.68 eV below r²SCAN's, and its conduction-band bottom 0.51 eV above r²SCAN's, whose gap is 3.28 eV with the supercell's settings. Unless it is said below, a deep level stays put while those edges move, so its depth changes by that edge's shift.", "The formation energies and levels are from single points in our DFT code with r²SCAN, at the same k-point, on the structures that VASP relaxed: the perfect cell's and the defect's at charges of +1 and −1, and also as the trapped hole distorts it. The elements' energies are our DFT code's too, as the chemical potentials are. The structures, the spins, the orbitals that decide which states count and the relaxation that follows a capture are VASP's. So are r²SCAN's own gap and band edges above, and the energy by which the perfect crystal traps a carrier, which therefore compares only roughly with the energies here.", "At the level (0/−1) the hole is localised on and around one O (one with 1 Lu, 1 Mg and 1 V neighbours). Its energy is taken from the orbital that it empties, in the distorted cell with that orbital filled, since r²SCAN would spread it out, and moves with the valence-band top from r²SCAN to HSE06. It isn't known whether the defect can turn positive, since no starting structure put a second hole into the first one's distortion.", "At a charge of −1, it has 8 O at 2.16 to 2.51 Å, where Lu had 8 O at 2.24 to 2.41 Å. At a charge of 0 the defect has the localised hole. 50% of its orbital is on one O, with 26% on another O nearby. The first O's bond to V, of 1.69 Å, lengthens by 0.05 Å, its bond to Lu, of 2.20 Å, lengthens by 0.05 Å, and its bond to Mg, of 2.51 Å, lengthens by 0.37 Å. The O moves 0.19 Å relative to those neighbours.", "At a charge of +1 it or the atoms near it can rearrange, but the best such structure that was found didn't come out stable: it has 8 O at 1.96 to 2.60 Å, where Lu had 8 O at 2.24 to 2.41 Å, and lies 0.4 Å off the site.", "At a charge of 0 the defect can capture an electron from the conduction-band bottom, which frees 3.53 eV. The atoms then move, by 2.6 amu^½ Å in mass-weighted distance, and give 0.72 eV to phonons, so the emission peaks at 2.82 eV. Of that relaxation, 0.27 eV is the correction for the cell's size, mostly for the ions' polarisation beyond it. The motion and its forces are only those within the cell. By the forces that set off that motion, the phonons' mean energy is 68 meV, and so the Huang–Rhys factor is 11. That makes the band 0.52 eV wide at half its height in the cold, and 0.56 eV at 300 K. The two states' parabolas cross 2.8 eV up, which is the classical barrier to capture without light. Any error in HSE06's gap passes into these energies. Stiff modes rule the phonons' mean energy, so the Huang–Rhys factor is a lower bound. The electron is taken from its band's edge, though by this method it first traps itself in this crystal, by 0.24 eV, which would lower the zero-phonon line by as much. In our tests in GaN, this method's emission peaks were 0.15 to 0.9 eV too low.", "By this method a hole also traps itself in the perfect crystal, by perhaps 0.29 eV, so no more than the rest of its depth binds it to the defect.", "O₂ is taken as no richer than at 1000 K and 1 bar, and all else is at 0 K. With the Fermi level less than 0.91 eV below the conduction-band bottom its energy is below zero, so it would form until it had pushed the Fermi level back.", "With two or more holes, this defect may have a lower structure than the search found, since two O atoms can then bond, and not every pair was tried. So the values that this is likeliest to change aren't given, and the others are for the structures that were found."]}, "run_times": {"this_property": ["Our DFT code, r²SCAN single point, 5 runs: from 7 s (12 atoms, 4×4×4 k-mesh) to 35 s (72 atoms, 1 k-point) on 4 vCPUs, summing to 1.9 min.", "Our DFT code, HSE06 single point (12 atoms, 32 k-points): 12 s on 16 vCPUs (AMD EPYC).", "Our DFT code, r²SCAN single point with band energies, 2 runs (12 atoms, 5×5×5 k-mesh): 6 s (bands at 4 k-points) and 16 s (bands at 16 k-points) on 4 vCPUs.", "Our DFT code, r²SCAN DFPT Γ-point phonons, permittivity and Born charges with their ground state (12 atoms, 4×4×4 k-mesh, further k-points of its own for the field's response): 11 s on 16 vCPUs (AMD EPYC).", "pydefect, finite-size charge corrections, 14 runs: 2 to 3 s each on 4 vCPUs, summing to 31 s.", "Its runs, timed or not, include those on the perfect crystal, and any on an element, but not those behind its hull of competing phases."]}}